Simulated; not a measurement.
{"fragment": "Ta((CH3)3CN)(NH3)", "formula": "TaC4H12N2", "face": "ε-TaN(10-11)", "about": "Part of a network of reactions for the thermal atomic layer deposition of TaN on itself. The slab was cut from the crystal at rev-vdW-DF2's lattice (a = 5.210, c = 2.913 Å), and is 9.2 Å thick, with its lowest 58% of atoms held and N outermost. In rev-vdW-DF2 it had the lowest surface energy of 12 endings with the film's own formula, of 4 low-index faces that aren't polar, each in its smallest cell. In rev-vdW-DF2's tests of this slab with Cl, CO and an adatom, a finer k-mesh than the energies' moved an energy of adsorption by up to 0.02 eV (0.7%), a wider cell (where the site was the same) by 0.006 eV (0.3%), and more held layers by 0.03 eV (1.1%), where the percentages are of those energies' mean size. Vibrations are taken on a rigid slab, so by the reduced mass the stretch of a bond to one of its N, other than H's, can be a quarter or more too low. The film is taken to be this form of the crystal, though it may grow in another, or be amorphous.", "method": "Plane-wave PAW DFT. rev-vdW-DF2 made the structures and vibrations, from starts that learned potentials proposed, and r²SCAN+rVV10, optB88-vdW and RPBE are single points on those structures. optB88-vdW is close kin to rev-vdW-DF2, so their agreement shows little, and RPBE has no dispersion, so it binds large fragments too weakly. A star marks what is adsorbed. Each fragment is alone in its cell on a clean face, where a film that grows is crowded and rough. Energies are electronic, with no zero-point energy unless they say so. The slab is Ta48N48, with its lowest 56 atoms held, in a cell of 1.12 nm² by 27.5 Å, with a dipole correction. Its k-mesh is 2×2 shifted for structures and 3×3 shifted for energies, which are extrapolated from a Gaussian smearing of 0.2 eV. Each energy had a search for lower electronic states. rev-vdW-DF2's also tested for a magnet, and the other methods have spin only where it found one. Free molecules and solids were relaxed in rev-vdW-DF2 too, in cells and meshes of their own, and each method has one cutoff for them and the slab. Atoms count as bonded within 1.22 times the sum of their covalent radii plus 0.1 Å, and hollows of different stacking aren't told apart. Wavenumbers are with the slab held still, so by the reduced mass the stretch of a bond to one of its atoms is too low, by up to about half where that atom is much the lighter.", "search": "The learned potential PET-MAD relaxed 112 starts, which were made by docking it at random sites. It then tried 96 changes to the lowest. Another learned potential relaxed 144 more starts. DFT relaxed 5 of the proposed structures.", "known_errors": ["Against 9 binding energies of H, O and small molecules on Ru, Rh and Ir, derived from measurements, the mean absolute error was 0.33 eV (29% of the mean size) in rev-vdW-DF2, 0.49 (43%) in r²SCAN+rVV10, 0.33 (29%) in optB88-vdW and 0.29 (25%) in RPBE. In rev-vdW-DF2, all of them were too strong. RPBE's error is mostly that of NH₃ and two alkanes, which it binds too weakly or not at all. In rev-vdW-DF2, 7 differences between them of over 0.2 eV (0.61 on average) were 25% off, and 100% had the right sign. So rev-vdW-DF2 missed our pass mark (0.2 eV and 25%, with differences under 50% off and 85% right in sign). Trends between faces are barely tested. No measured case had a halogen, a precursor or a large ligand, or was on Mo or a compound.", "In all 26 whole reactions that were checked against tabulated enthalpies (of metal halides, carbonyls and RuO₄), all four methods put the way from the gaseous precursor to the film too far uphill, by a mean 1.6 to 1.9 eV a molecule (47% to 57% of the mean size). Their spread doesn't show this error, and how it's shared among the steps is unknown.", "A random 75 early fragments were searched again, about three times as hard and from another seed. In rev-vdW-DF2 that found a state over 0.1 eV lower (3% of a mean formation energy) in 6 of them, by at most 0.8 eV. The larger ones among them had had about 50 to 65 starts on PET-MAD, where later ones have 112."], "first_starts_that_became_something_else_on_PET-MAD": {"Ta((CH3)3CN)* + NH3*": 1}, "formation_energy_eV": {"reaction": "Ta(solid) + 4 CH4(g) + 2 NH3(g) → Ta((CH3)3CN)(NH3)* + 5 H2(g)", "rev-vdW-DF2": 0.49, "r²SCAN+rVV10": 0.64, "optB88-vdW": 0.3, "RPBE": 2.83, "range": "2.53 eV, 238% of their mean size (0.34 eV without RPBE)", "signs": "agree"}, "in_rev-vdW-DF2": {"bonded": "Ta to 2 N and 4 Ta; H to 1 Ta; N to 1 Ta", "bonds_to_the_slab_Å": {"Ta1–N(s)": [2.02, 2.16], "Ta1–Ta(s)": [2.79, 2.91, 3.08, 3.27], "H14–Ta(s)": [2.22], "N15–Ta(s)": [2.25]}, "own_bonds_Å": {"C2–C6": 1.54, "C6–C7": 1.54, "C6–C11": 1.55, "Ta1–N15": 1.96, "C6–N15": 1.47, "Ta1–N16": 2.31}, "bader_charge_e": 0.46, "bader_charges_e": {"Ta1": 1.45, "C2": 0.02, "C6": 0.39, "C7": 0.02, "C11": -0.1, "N15": -1.29, "N16": -1.11}, "work_function_eV": {"clean": 4.28, "with_it": 2.79}, "d_band_centre_of_the_bonded_atoms_when_clean_eV": 0.92, "largest_move_of_a_slab_atom_Å": 0.17, "wavenumbers_cm-1": "53 61 90 96 104 110 120 134 154 185 201 249 267 293 319 346 352 390 479 500 508 524 579 772 864 902 958 988 1001 1038 1153 1164 1176 1208 1272 1333 1355 1396 1423 1429 1431 1448 1490 1570 1588 2545 2918 2922 2925 2982 2988 2994 3007 3014 3281 3382 3440", "poses_and_their_eV_above_it_on_the_structures_mesh": [["Ta to 2 N and 4 Ta; H to 1 Ta; N to 1 Ta", 0.0], ["Ta to 1 N and 4 Ta; N to 2 Ta", 0.09], ["Ta to 2 N and 4 Ta; N to 1 Ta", 0.11], ["Ta to 2 N and 4 Ta; N to 1 Ta", 0.21]], "structure_Å": "Ta1 0.00 0.00 0.96; C2 2.25 2.04 3.21; H3 2.59 2.69 4.03; H4 1.91 1.08 3.63; H5 3.11 1.82 2.55; C6 1.12 2.70 2.41; C7 -0.11 2.96 3.30; H8 0.15 3.64 4.13; H9 -0.92 3.40 2.70; H10 -0.47 2.01 3.73; C11 1.63 4.08 1.90; H12 0.82 4.60 1.36; H13 1.95 4.71 2.75; H14 2.54 3.85 1.28; N15 0.72 1.78 1.33; N16 0.12 -1.32 2.85; H17 -0.72 -1.89 2.99; H18 0.88 -1.96 2.56; H19 0.39 -0.89 3.74; Ta(s) -1.66 -0.03 -1.28; Ta(s) 0.32 -2.69 -0.86; Ta(s) 0.29 2.54 -0.75; N(s) 0.40 0.49 -0.96; Ta(s) 2.51 -0.12 -0.50; N(s) -1.17 -1.62 0.14; Ta(s) 2.53 5.13 -0.54"}, "run_times": ["a search for a fragment's poses with the learned potential PET-MAD (115 atoms): 882 s on 16 vCPUs (AMD EPYC).", "relaxations with a learned potential, and not DFT (115 atoms): 49 s on one shared H100.", "rev-vdW-DF2 relaxation of a slab, 6 runs (96 to 115 atoms): 72 to 1,605 s each on 16 vCPUs (AMD EPYC, Intel Xeon).", "rev-vdW-DF2 single point on a slab, with a search for lower electronic states, 3 runs (96 to 115 atoms): 88 to 674 s each on 16 vCPUs (AMD EPYC, Intel Xeon).", "r²SCAN+rVV10 single point on a slab, with a search for lower electronic states, 2 runs (96 to 115 atoms): 280 to 701 s each on 16 vCPUs (AMD EPYC, Intel Xeon).", "optB88-vdW single point on a slab, with a search for lower electronic states, 2 runs (96 to 115 atoms): 127 to 412 s each on 16 vCPUs (Intel Xeon).", "RPBE single point on a slab, with a search for lower electronic states, 2 runs (96 to 115 atoms): 103 to 114 s each on 16 vCPUs (AMD EPYC, Intel Xeon).", "a run of the DFT code that needed more memory (115 atoms): 858 s on 16 vCPUs (Intel Xeon).", "rev-vdW-DF2 single point on a slab, with a search for lower electronic states (115 atoms): 499 s on 32 vCPUs (Intel Xeon).", "rev-vdW-DF2 force constants of an adsorbate by finite differences in the DFT code, 4 runs (115 atoms): 737 to 2,560 s each on 16 vCPUs (Intel Xeon)."]}